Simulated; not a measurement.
{"material": "amorphous Ge₁₀Se₉₀", "family": "infrared chalcogenide glasses", "design": {"base": "Se", "second": "Ge", "second_percent": 10, "third": null, "third_percent": 0, "fourth": null, "fourth_percent": 0}, "nominal_atomic_percent": {"Ge": 10.0, "Se": 90.0}, "method": "One cell of this glass, which learned potentials quenched from the melt and DFT then relaxed. One cell's values scatter about the glass's. The melts were cooled under a load, which was chosen to bring six trial glasses near their measured densities. So fast a quench leaves more disorder than a real glass has, and the composition may really crystallise or unmix. VASP then calculated the cells in r²SCAN+rVV10 at one k-point, without spin. A cell counts as relaxed if no force is over 0.15 eV/Å. A learned potential proposes how the ions follow a strain or a field, and directions in which it slides are pinned. That can leave one cell's modulus a fifth too high. The moduli are Voigt's averages, an upper bound. Neighbours are counted within 0.4 Å of the sum of their covalent radii but not across four-membered rings, and their means are over the atoms. The mean bond length averages each kind of bond's median. The formation energy is from the elements' crystals and molecules, whose runs had their own cutoff and k-meshes, with no correction. The electrons' responses are plain r²SCAN's. The spectrum is of independent electrons on a finer mesh, with the empty bands raised by HSE06's shift. Tauc's line is fitted where α is 100,000 to 400,000 per cm. The index is at 1550 nm, from that spectrum alone. The index leaves out the defects' absorption, below the Tauc gap or under 0.25 eV in r²SCAN. A nearly gapless cell's index can be a fifth from the others'.", "check_against_measurements": {"summary": "Against measurements on chalcogenide films and glasses, this method's mean error, and its root-mean-square error in a change, were: density 3% low and 4% (32 cases, and 1 with no value); Young's modulus 14% low and 20% (32 cases); index 7% high and 11% (18 cases); dielectric constant κ 4% high and 24% (8 cases, and 2 with no value); Tauc gap 22% low and 29% (27 cases). Over amorphous materials of all sorts, they were 1% high and 2% for 50 bond lengths, and 1% high and 13% for 53 coordination numbers. Between like materials the Tauc gap did no better than predicting no change. There were too few cases to judge dielectric constant κ. No formation energy or thermal conductivity was compared.", "properties": {"density": {"bar": "met", "least_change_taken_as_resolved": "10%"}, "Young's modulus": {"bar": "missed, with an error in a change of 20%, against a bar of 13% and 44% for predicting no change", "least_change_taken_as_resolved": "22%"}, "refractive index": {"bar": "missed, with an error in a change of 11%, against a bar of 3.5% and 22% for predicting no change", "least_change_taken_as_resolved": "13%"}, "mean bond length": {"bar": "missed, with an error in a change of 2.7% among films, against a bar of 2% and 22% for predicting no change", "least_change_taken_as_resolved": "4%"}, "mean coordination number": {"bar": "missed, with an error in a change of 13% (15% among films), against a bar of 10% and 69% for predicting no change", "least_change_taken_as_resolved": "17%"}}, "failed": {"Tauc gap, between like materials": "an error in a change of 29%, against a bar of 9% and 24% for predicting no change"}}, "atoms_in_the_cell": {"Ge": 10, "Se": 90}, "density_g_per_cm3": 4.169, "youngs_modulus_gpa": 11.58, "mean_coordination": 2.2, "mean_bond_length_angstrom": 2.37, "formation_energy_ev_per_atom": 0.005, "static_dielectric_constant": 7.99, "refractive_index": 2.563, "tauc_gap_ev": 1.65, "bulk_modulus_gpa": 9.804, "shear_modulus_gpa": 4.443, "electronic_dielectric_constant": 6.504, "hse06_gap_between_levels_at_gamma_ev": 1.892, "failures": [], "structure_from_the_learned_potential": {"cubic_cell_side_angstrom": 14.538, "positions_angstrom": {"Ge": [[12.324, 5.695, 0.537], [13.27, 3.768, 3.138], [12.876, 9.869, 6.38], [7.557, 12.523, 3.043], [3.781, 4.725, 0.725], [6.224, 8.722, 11.872], [6.925, 0.857, 11.542], [4.987, 4.757, 6.646], [9.817, 14.438, 11.778], [9.32, 3.526, 0.892]], "Se": [[5.737, 10.098, 13.766], [13.116, 6.709, 8.529], [13.943, 12.441, 4.105], [11.139, 12.756, 10.707], [2.19, 13.388, 12.995], [7.61, 12.718, 8.915], [2.113, 9.764, 0.499], [4.848, 0.305, 10.551], [5.844, 6.484, 8.033], [8.143, 9.646, 10.761], [7.168, 3.471, 1.929], [13.036, 0.217, 9.021], [13.434, 3.616, 0.78], [13.051, 11.55, 0.964], [14.334, 11.783, 6.279], [3.343, 8.264, 5.049], [3.816, 8.187, 0.587], [4.483, 5.784, 9.843], [11.745, 9.507, 4.285], [6.54, 6.408, 12.199], [12.942, 13.903, 1.046], [13.345, 11.044, 13.243], [4.21, 2.299, 13.156], [1.369, 8.987, 4.028], [11.169, 2.853, 3.952], [3.399, 0.591, 5.844], [14.383, 5.918, 11.978], [14.296, 7.984, 6.865], [5.649, 13.854, 8.529], [1.061, 7.905, 12.064], [7.125, 6.686, 4.58], [6.538, 2.773, 12.873], [6.136, 5.299, 0.856], [8.742, 1.154, 10.036], [13.313, 6.047, 3.882], [1.201, 9.981, 8.827], [3.2, 4.416, 12.968], [1.924, 13.817, 8.799], [2.296, 3.769, 3.774], [11.21, 1.328, 13.083], [12.133, 14.096, 4.205], [10.107, 5.716, 1.391], [2.666, 4.344, 7.113], [11.283, 10.248, 8.086], [9.798, 3.206, 13.08], [9.74, 12.223, 2.121], [13.816, 1.448, 7.13], [4.187, 9.0, 10.774], [0.534, 0.3, 1.331], [8.857, 6.559, 12.545], [9.708, 6.752, 10.368], [14.418, 9.439, 10.674], [8.868, 10.85, 0.433], [9.596, 8.949, 5.151], [12.417, 3.285, 6.939], [12.259, 6.436, 12.832], [6.426, 10.378, 3.082], [13.965, 4.616, 8.272], [13.487, 7.259, 1.864], [8.805, 5.004, 4.607], [0.426, 2.447, 4.192], [11.208, 10.99, 12.242], [8.909, 3.852, 8.293], [4.333, 11.079, 12.077], [4.227, 13.295, 1.459], [10.501, 4.605, 9.812], [8.011, 9.148, 1.791], [1.168, 0.832, 13.679], [2.701, 11.744, 9.533], [10.187, 8.278, 7.311], [9.862, 5.329, 6.62], [3.475, 13.1, 4.716], [6.18, 2.693, 6.987], [3.669, 9.887, 6.727], [5.357, 1.703, 5.051], [0.426, 0.274, 10.329], [2.531, 6.439, 1.709], [2.166, 10.717, 2.646], [4.448, 13.605, 13.612], [2.414, 6.024, 8.774], [6.27, 14.271, 1.967], [7.893, 13.665, 12.905], [10.306, 1.713, 2.097], [4.972, 11.597, 5.778], [9.54, 12.288, 5.982], [5.17, 5.406, 4.378], [7.779, 13.62, 5.123], [3.366, 2.707, 1.915], [7.252, 10.397, 8.738], [11.183, 13.909, 6.3]]}}, "structure_relaxed_by_dft": {"cubic_cell_side_angstrom": 14.613, "positions_angstrom": {"Ge": [[12.324, 5.938, 0.721], [13.286, 3.773, 3.105], [12.766, 9.964, 6.326], [7.666, 12.711, 2.805], [3.806, 4.777, 0.876], [6.179, 8.637, 11.9], [6.953, 0.795, 11.651], [5.151, 4.514, 6.927], [9.898, 14.569, 11.879], [9.376, 3.698, 0.816]], "Se": [[5.718, 10.137, 13.713], [13.309, 6.92, 8.492], [13.998, 12.628, 4.07], [11.263, 12.912, 10.823], [2.25, 13.35, 13.132], [7.584, 12.579, 8.968], [2.116, 9.743, 0.42], [4.89, 0.185, 10.666], [5.938, 6.296, 8.301], [8.039, 9.432, 10.592], [7.242, 3.573, 1.917], [13.246, 0.278, 8.921], [13.392, 3.815, 0.733], [13.297, 11.767, 0.91], [14.192, 11.915, 6.24], [3.296, 8.266, 4.892], [3.835, 8.189, 0.577], [4.44, 5.797, 10.068], [11.484, 9.275, 4.409], [6.568, 6.355, 12.416], [13.005, 14.108, 0.925], [13.508, 11.237, 13.26], [4.209, 2.317, 13.281], [1.378, 9.28, 3.994], [11.138, 2.962, 3.909], [3.558, 0.384, 5.771], [13.891, 6.172, 11.871], [14.357, 8.192, 6.747], [5.762, 13.913, 8.618], [0.952, 7.801, 11.88], [6.996, 6.708, 4.904], [6.557, 2.697, 13.012], [6.075, 5.51, 1.318], [8.747, 1.077, 10.106], [13.487, 5.954, 4.065], [1.161, 10.082, 8.787], [3.319, 4.503, 13.156], [2.062, 13.84, 8.737], [2.248, 3.656, 3.833], [11.27, 1.487, 13.109], [12.216, 14.342, 4.119], [10.088, 5.856, 1.526], [2.954, 3.834, 7.595], [11.312, 10.304, 8.18], [9.897, 3.407, 13.064], [9.902, 12.312, 2.036], [13.98, 1.562, 7.049], [4.064, 8.882, 10.883], [0.489, 0.529, 1.153], [8.909, 6.547, 12.596], [9.72, 6.577, 10.372], [14.517, 9.599, 10.695], [9.334, 10.553, 0.552], [9.349, 9.176, 5.443], [12.54, 3.388, 6.895], [12.165, 7.012, 13.222], [6.335, 10.742, 2.437], [14.101, 4.811, 8.152], [13.601, 7.324, 2.139], [8.815, 5.177, 4.738], [0.35, 2.323, 4.039], [11.32, 11.152, 12.363], [9.101, 3.602, 8.314], [4.291, 11.067, 12.005], [4.331, 13.549, 1.533], [10.638, 4.474, 9.844], [8.133, 9.252, 2.077], [1.205, 0.8, 13.561], [2.779, 11.738, 9.464], [10.019, 8.411, 7.538], [9.86, 5.346, 6.788], [3.862, 12.879, 4.779], [6.447, 2.493, 6.977], [3.756, 9.655, 6.742], [5.375, 1.693, 5.037], [0.556, 0.253, 10.236], [2.545, 6.484, 1.856], [2.234, 10.865, 2.484], [4.489, 13.673, 13.728], [2.455, 5.807, 8.787], [6.387, 14.558, 1.894], [8.007, 13.708, 13.005], [10.316, 1.843, 2.026], [5.205, 11.313, 5.953], [9.641, 12.503, 5.999], [5.13, 5.301, 4.688], [7.8, 13.6, 5.03], [3.387, 2.693, 1.962], [6.887, 10.327, 8.767], [11.237, 14.21, 6.2]]}}, "run_times": ["melt and quench on a learned NEP in LAMMPS, and an anneal on PET-MAD-S 1.6, 6 runs (100 atoms): 751 to 1,161 s each on 4 vCPUs (AMD EPYC, Intel Xeon).", "r²SCAN+rVV10 relaxation in VASP, 6 runs (100 atoms): 483 to 1,649 s each on 16 vCPUs (AMD EPYC).", "r²SCAN response to a field in VASP, 3 runs (100 atoms): 2,395 to 3,074 s each on 16 vCPUs (AMD EPYC).", "r²SCAN+rVV10 force constants in VASP, 3 runs (100 atoms): 571 to 719 s each on 16 vCPUs (AMD EPYC, Intel Xeon).", "r²SCAN+rVV10 elastic constants in VASP, 6 runs (100 atoms): 859 to 1,559 s each on 16 vCPUs (AMD EPYC, Intel Xeon).", "HSE06 levels in VASP, 4 runs (100 atoms): 207 to 353 s each on 16 vCPUs (AMD EPYC, Intel Xeon).", "r²SCAN optical spectrum in VASP, 4 runs (100 atoms): 537 to 723 s each on 16 vCPUs (AMD EPYC).", "r²SCAN response to a field in VASP, with no result: 138 s on 16 vCPUs (AMD EPYC)."]}